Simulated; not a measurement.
{"formula": "ZrTaOs", "space_group": "Imma", "property": "electric field gradients and quadrupole couplings", "method": {"name": "r²SCAN", "program": "dft", "known_error": "These runs use's own PAW data, which differ from the ground state's."}, "notes": ["The gradients are for atoms at rest. Vzz is the tensor's principal value of largest size. A coupling is the size of eQVzz/h, for the isotope's tabulated quadrupole moment Q (Stone, IAEA, INDC(NDS)-0833, 2021).", "Spin–orbit coupling is left out, which can move the gradients at and beside Ta and Os. In our tests it moved some heavy elements' by next to nothing, and Bi's in Bi₂Se₃ by over half.", "We haven't compared a gradient at Os with measurement, so the known error doesn't cover it."], "caution": "Some of these results are doubtful; see the notes after them.", "structure": {"cell": {"a": 5.514, "b": 5.548, "c": 7.226}, "sites": [["Zr", "4e", 0, 0.25, 0.6348], ["Ta", "4c", 0.25, 0.25, 0.25], ["Os", "4a", 0, 0, 0]], "relaxed_in": "r²SCAN", "starting_structure": "a calculated one from the Alexandria database"}, "values": {"sites": {"Zr": {"Vzz_1e21_V_per_m2": 5.79, "asymmetry": 0.41, "isotope": "91Zr", "quadrupole_coupling_size_MHz": 24.6, "highest_NQR_line_MHz": 7.17}, "Ta": {"Vzz_1e21_V_per_m2": 15.8, "asymmetry": 0.9, "isotope": "181Ta", "quadrupole_coupling_size_MHz": 1210, "highest_NQR_line_MHz": 237}, "Os": {"Vzz_1e21_V_per_m2": 21.8, "asymmetry": 0.9, "Vzz_axis": "along a", "isotope": "189Os", "quadrupole_coupling_size_MHz": 452, "highest_NQR_line_MHz": 255}}}, "ground_state": {"method": "r²SCAN", "program": "dft", "energy_above_hull_meV_per_atom": 12, "magnetic_order": "none"}, "notes_on_the_results": {"notes": ["By Löwdin's projections in the DFT code, Os's d orbitals hold 6.98 electrons, and dxy + dx²−y² − (dxz + dyz)/2 − dz² is +0.08, with z along the axis of Vzz. These counts move charge from anions to cations, so they compare only between sites with like neighbours, and to about 0.03 electron. A positive imbalance makes Vzz more positive, but uneven p orbitals, which aren't counted, often outweigh it.", "At Zr and Ta, a coarser mesh of k-points may change the gradient by up to a quarter, or by 0.04 × 10²¹ V/m² where it is small.", "Where the asymmetry is near 1, Vzz's sign and axis say little."]}, "run_times": {"this_property": ["r²SCAN single point with electric field gradients (6 atoms, 3,888 k-points): 86 s on 4 vCPUs (Intel Xeon).", "r²SCAN single point with electric field gradients on a coarser k-mesh as a check (6 atoms, 12×12×12 k-mesh): 41 s on 4 vCPUs (Intel Xeon).", "r²SCAN single point (6 atoms, 10×10×10 k-mesh): 48 s on 4 vCPUs (Intel Xeon).", "Together these used 12 vCPU-minutes."]}}